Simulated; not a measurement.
{"formula": "Na2SrAl4Si4O16", "space_group": "Iba2", "property": "relaxed structure and formation energy", "method": {"name": "r²SCAN", "program": "dft", "known_error": "On oxides and halides in our tests, it missed measured formation enthalpies by 0.07 eV per atom and volumes by 1% on average. Its competing phases and elements may have used any of our builds. Put on one zero, their energies agreed within 0.13 meV per atom in nine of ten, but about one magnetic run in fifty ended in another state."}, "notes": ["A learned potential took the relaxation's first steps, and DFT finished it. No distortion of lower symmetry was looked for, except any that an order of spins or orbitals brings, so the crystal may be unstable against one.", "The hull is built from a list of measured and predicted phases of these elements, in the same method. Most of those were relaxed by a learned potential and then loosely by DFT, which in a few left the potential's cell as it was.", "A label such as Al1 counts that element's sites, in the structure's order.", "Our list of phases has no other structure of this formula, so none was compared.", "The gap in r²SCAN is typically 20 to 30% too narrow, by our tests."], "values": {"formation_energy_eV_per_atom": -3.125, "energy_above_hull_meV_per_atom": 0, "cohesive_energy_eV_per_atom": 6.18, "band_gap_eV": 5.49, "gap_is_direct": true, "least_direct_gap_eV": 5.49, "density_g_per_cm3": 2.91, "volume_Å3_per_atom": 12.88, "magnetic_order": "none", "dimensions_of_bonding": 3, "is_polar": true, "nearest_neighbours_Å": {"Si–O": 1.61, "Al–O": 1.72, "Na–O": 2.33, "Sr–O": 2.67}, "neighbours": {"Na": "6 O at 2.33 to 2.75 Å", "Sr": "10 O at 2.67 to 2.95 Å", "Al1 and Al2": "4 O at 1.72 to 1.76 Å [AlO₄ tetrahedron, angles 102 to 117°]", "Si1 and Si2": "4 O at 1.61 to 1.63 Å [SiO₄ tetrahedron, angles 104 to 114°]", "O1, O7 and O8": "1 Si at 1.61 to 1.63 Å, 1 Al at 1.72 to 1.76 Å (Si–O–Al 121 to 164°) and 1 Sr at 2.76 to 2.95 Å", "O2 and O3": "1 Si at 1.61 to 1.62 Å, 1 Al at 1.73 to 1.74 Å (Si–O–Al 137 to 138°) and 1 Na at 2.35 to 2.37 Å", "O4 and O5": "1 Si at 1.63 Å, 1 Al at 1.75 to 1.76 Å (Si–O–Al 141 to 142°), 1 Na at 2.50 to 2.58 Å and 1 Sr at 2.67 to 2.68 Å", "O6": "1 Si at 1.63 Å, 1 Al at 1.76 Å (Si–O–Al 136°) and 2 Na at 2.33 and 2.75 Å"}, "shortest_distances_of_other_pairs_Å": {"Al–Si": 2.95, "Na–Si": 3.07, "Na–Al": 3.09, "Sr–Si": 3.39, "Sr–Al": 3.44, "Na–Na": 3.55, "Al–Al": 3.87}, "lowest_mixture_of_other_formulas": [{"formula": "NaAlSiO4", "space_group": "Pca2_1", "share_of_atoms": 0.518, "formation_energy_eV_per_atom": -2.976, "structure_is_from": "the Materials Project"}, {"formula": "SrAl2Si2O8", "space_group": "P2_1/c", "share_of_atoms": 0.481, "formation_energy_eV_per_atom": -3.268, "structure_is_from": "OQMD"}], "energy_above_that_mixture_meV_per_atom": -8}, "measured": ["Measured at an unlisted temperature: a = 8.408 Å, b = 9.870 Å and c = 16.708 Å (Liferovich et al., The Canadian Mineralogist, 2006; COD 9004990). The relaxed volume is 0.3% larger. In the measured cell, the relaxed fractional coordinates put every atom within 0.06 Å of its measured place.", "Measured: density 2.943 g/cm³ (stronalsite, minor Ba present, X-ray cell).", "Measured: density 2.95 g/cm³ (stronalsite, minor Ba present, specific gravity).", "Measured: volume 12.84 Å³/atom (diffraction)."], "structure": {"cell": {"a": 8.416, "b": 9.863, "c": 16.753}, "sites": [["Na", "8c", 0.0385, 0.177, 0], ["Sr", "4a", 0, 0, 0.2503], ["Al", "8c", 0.0692, 0.3078, 0.3411], ["Al", "8c", 0.2232, 0.4527, 0.0936], ["Si", "8c", 0.0758, 0.2998, 0.6585], ["Si", "8c", 0.237, 0.4475, 0.9062], ["O", "8c", 0.0028, 0.2799, 0.7464], ["O", "8c", 0.0529, 0.354, 0.0939], ["O", "8c", 0.0779, 0.357, 0.9083], ["O", "8c", 0.1143, 0.1427, 0.3735], ["O", "8c", 0.1197, 0.1458, 0.6305], ["O", "8c", 0.2169, 0.0038, 0.4964], ["O", "8c", 0.2249, 0.405, 0.6567], ["O", "8c", 0.2265, 0.4235, 0.3459]], "relaxed_in": "r²SCAN", "before_relaxation": {"source": "a measured one from the Crystallography Open Database", "space_group": "Iba2", "cell": {"a": 8.408, "b": 9.87, "c": 16.708}, "sites": [["Na", "8c", 0.043, 0.1756, 0], ["Sr", "4a", 0, 0, 0.2504], ["Al", "8c", 0.0693, 0.3088, 0.341], ["Al", "8c", 0.2229, 0.4507, 0.0939], ["Si", "8c", 0.077, 0.3009, 0.6588], ["Si", "8c", 0.2369, 0.4454, 0.9062], ["O", "8c", 0.0023, 0.2846, 0.7452], ["O", "8c", 0.0515, 0.3534, 0.0945], ["O", "8c", 0.0776, 0.3573, 0.9085], ["O", "8c", 0.1155, 0.1439, 0.3718], ["O", "8c", 0.1218, 0.1472, 0.6325], ["O", "8c", 0.2154, 0.0089, 0.4966], ["O", "8c", 0.2248, 0.4064, 0.6557], ["O", "8c", 0.2278, 0.424, 0.3474]]}}, "notes_on_the_results": {"notes": ["Through its 6 O, Na shares edges with 1 Na, 2 Al and 2 Si, and corners with 2 Sr, 2 Al and 2 Si. Through its 10 O, Sr shares edges with 4 Al and 4 Si, and corners with 4 Na, 2 Al and 2 Si. Through its 4 O, Al1 shares edges with 1 Na and 1 Sr, and corners with 1 Sr and 4 Si. Through its 4 O, Al2 shares edges with 1 Na and 1 Sr, and corners with 2 Na and 4 Si. Through its 4 O, Si1 shares edges with 1 Na and 1 Sr, and corners with 1 Sr and 4 Al. Through its 4 O, Si2 shares edges with 1 Na and 1 Sr, and corners with 2 Na and 4 Al.", "The formation energy is relative to bcc Na, fcc Sr (ferromagnetic in r²SCAN, unlike the real metal; the moments lower that metal by about 8 meV per Sr atom), fcc Al, diamond Si and O₂ molecules.", "The relaxed crystal is itself among the listed phases, one from the Materials Project, and the Materials Project or the COD lists a sample in its space group.", "No moments survive from a start with parallel spins.", "The band gap is direct, at Γ."]}, "run_times": {"relaxation_and_ground_state": ["The learned potential PET-MAD, first guess at the structure, which DFT may not use (54 atoms): 20 s on 4 vCPUs (Intel Xeon).", "r²SCAN single point, 2 runs (54 atoms): 16 s (16 k-points, spin-polarised) and 34 s (72 k-points) on 16 vCPUs (AMD EPYC).", "r²SCAN relaxation (54 atoms, 16 k-points, 5 steps): 18 s on 16 vCPUs (AMD EPYC).", "r²SCAN single point with band energies, 2 runs (54 atoms, 16 k-points): 15 s (bands at 4 k-points) and 54 s (bands at 46 k-points) on 16 vCPUs (AMD EPYC).", "Together these used 38 vCPU-minutes."]}}